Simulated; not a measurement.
{"formula": "CsRb2TiF7", "space_group": "P4/mbm", "property": "refractive index and optical absorption", "method": {"name": "r²SCAN by independent particles, moved to HSE06's gap, without excitons, local fields, phonons or spin–orbit coupling", "program": "dft", "known_error": "In our tests on 54 crystals with direct gaps over 1.2 eV, it missed the refractive index measured below the gap by 3% on average, while Abbe numbers were about a quarter too high, and absorption near the edge was often only half the measured."}, "notes": ["The onsets share the error of HSE06's gap. We have no test on such crystals, and in our tests on other compounds of early transition metals HSE06 was usually wider than the measured gap, mostly an edge of absorption, by 0.4 to 1.0 eV.", "The remaining notes are on the crystal's structure and ground state.", "The gap of a halide in r²SCAN is typically 25 to 35% too narrow, by our tests."], "values": {"refractive_index_at_long_wavelengths": 1.51, "electronic_permittivity": 2.29, "refractive_index_at_589_nm": 1.53, "refractive_index_at_589_nm_by_polarisation": {"across c": 1.52, "along c": 1.53}, "birefringence_at_long_wavelengths": 0.009, "birefringence_at_589_nm": 0.01, "abbe_number": 64, "onset_of_direct_absorption_at_1_per_μm_eV": 5.35, "onset_above_band_gap_eV": 0.33, "onset_of_direct_absorption_at_10_per_μm_eV": 7.4, "direct_absorption_at_589_nm_per_μm": 0, "efficiency_of_an_ideal_solar_cell_0.5_μm_thick_by_direct_absorption_percent": 0.0}, "structure": {"cell": {"a": 8.208, "c": 5.976}, "sites": [["Cs", "2a", 0, 0, 0], ["Rb", "4h", 0.1911, 0.6911, 0.5], ["Ti", "2d", 0, 0.5, 0], ["F", "2b", 0, 0, 0.5], ["F", "4g", 0.1608, 0.6608, 0], ["F", "8k", 0.388, 0.888, 0.2259]], "relaxed_in": "r²SCAN", "starting_structure": "a guess, made by putting other elements into another crystal's structure, and relaxing or resizing it with learned potentials"}, "ground_state": {"method": "r²SCAN", "program": "dft", "energy_above_hull_meV_per_atom": 0, "magnetic_order": "none"}, "notes_on_the_results": {"notes": ["Every transition is moved up by 1.57 eV, which makes the least direct gap 5.02 eV, as in HSE06. That is also its band gap.", "The transition across r²SCAN's least direct gap, at Γ, is forbidden or nearly so: its Kane energy 2|p|²/m is under 0.01 eV. The first transition at that point whose mean Kane energy is 1 eV or more lies 2.60 eV higher.", "Direct absorption that is under 1 per μm, but can still matter in a thick piece, begins at the least direct gap of 5.02 eV.", "The polarisations' onsets lie close together: their spread, from where one reaches 1 per μm to where all do, is 0.01 eV.", "Up to 12 eV, the mean ε₂, smoothed by 0.1 eV, has peaks of 4.4 at 7.9 eV, 1.0 at 8.6 eV, 3.2 at 10.4 eV and 3.9 at 11.3 eV."]}, "run_times": {"this_property": ["HSE06 single point (22 atoms, 16 k-points): 21 s on 16 vCPUs (Intel Xeon).", "r²SCAN single point with independent-particle optics (22 atoms, 48 k-points, 12-point k-mesh for the optics, 178 bands, k·p interpolation between the k-points): 76 s on 4 vCPUs (Intel Xeon).", "r²SCAN single point with independent-particle optics (22 atoms, 48 k-points, 1 k-point for the optics, 49 empty bands): 35 s on 4 vCPUs (Intel Xeon).", "Together these used 13 vCPU-minutes."]}}